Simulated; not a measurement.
{"formula": "Ca3Fe2O7", "space_group": "Cmc2_1", "property": "Bader charges", "method": {"name": "r²SCAN+U (U = 2.5 eV on Fe), with Bader's analysis of the density", "program": "our DFT code", "known_error": "In our tests on over 100 crystals, our DFT code's and VASP's mean charges of an element differed by 0.01 e in the median, and by about 0.3 e at most, in perchlorates, where our DFT code's match a calculation with all the electrons."}, "notes": ["Sites are numbered by element in the order of the structure's list, and are given only where an element's atoms differ by 0.05 e or more.", "A Bader charge is not an oxidation state: in a salt it's usually smaller, and in an alloy it also counts how the atoms share the space.", "Our own script averages the atoms' charges, and gives any maximum of the density on a bond between two like atoms of a non-metal or metalloid to those atoms.", "Electrons between the atoms, as in an electride, count as an atom's unless the density has a maximum there.", "The remaining notes are on the crystal's structure and ground state.", "r²SCAN+U can choose the wrong magnetic order, or give one to a crystal that really has none."], "caution": "The crystal's structure or ground state is in some doubt; see the notes after the results.", "structure": {"cell": {"a": 19.235, "b": 5.357, "c": 5.334}, "sites": [["Ca", "4a", 0, 0.2447, 0], ["Ca", "8b", 0.1857, 0.2387, 0.0583], ["Fe", "8b", 0.0989, 0.2514, 0.5325], ["O", "4a", 0, 0.3134, 0.5427], ["O", "8b", 0.0851, 0.03, 0.2516], ["O", "8b", 0.1094, 0.4698, 0.812], ["O", "8b", 0.1973, 0.1988, 0.5222]], "relaxed_in": "r²SCAN+U (U = 2.5 eV on Fe)", "starting_structure": "a calculated one from the Materials Project"}, "values": {"mean_charges_e": {"Ca": 1.6, "Fe": 1.96, "O": -1.24}, "charges_of_unlike_sites_e": {"O1": -1.19, "O2": -1.23, "O3": -1.21, "O4": -1.32}, "mean_basin_volumes_Å3": {"Ca": 11.6, "Fe": 6.6, "O": 12.8}}, "ground_state": {"method": "r²SCAN+U", "program": "our DFT code", "energy_above_hull_meV_per_atom": 0, "magnetic_order": "ferromagnetic", "kind_of_order_is_decided_in_this_method": false}, "notes_on_the_results": {"notes": ["The remaining notes are on the crystal's structure and ground state.", "The magnetic order is undecided, since the lowest states are too close to rank with confidence.", "The crystal comes out as a metal with its U, which suits insulators: a U favours moments, and an order of charges or orbitals that would open a gap can be missed."]}, "run_times": {"this_property": ["Our DFT code, r²SCAN+U single point with Bader charges (24 atoms, 336 k-points, spin-polarised): 1.7 min on 16 vCPUs (AMD EPYC)."]}}